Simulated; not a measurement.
{"formula": "Ca2NiPd2", "space_group": "Immm", "property": "orbital make-up of the electronic states", "method": {"name": "r²SCAN, with Löwdin's projections of the states", "program": "our DFT code", "known_error": "In our tests on 61 crystals, our DFT code and VASP agreed within 0.05 eV on a centre and 1 point on a share nine times in ten, but another choice of orbitals often changes a share by 10 to 60% of itself, and typically moves a centre by 0.1 eV, or by 0.3 for an early metal's d and 0.7 for a metal's p."}, "notes": ["Our DFT code projects the states on free atoms' orbitals, made orthogonal by Löwdin's method, and our own script averages over energy, so counts and shares are approximate.", "A shell's centre is the mean energy of the middle 80% of its filled states, over all its element's atoms, and its marks are the means around their 10% and 90% points. Its count includes its share of the bonds, so a formally empty shell has one too.", "Energies are from the Fermi level, and states are counted down to −12 eV. A shell may have gaps between its marks, so its centre is a mean and needn't be a level. Weight in a distant band can pull a mark far out, and the centre too.", "Densities of states are of both spins, and are converged to about 5%, except beside narrow peaks and in dips. Those at the Fermi level are averaged over about 0.1 eV, so beside a steep edge they take in its tail.", "The rest of the states lies in shells that aren't named, such as most elements' outer s, or in no orbital, as between the atoms. Most metals' empty p shells aren't projected on, so their neighbours' counts and shares take in part of that weight.", "The empty d shell of Ca is projected on for the shares, and not for the counts.", "The d shell of Ca is wide enough to take in part of the neighbours' states, so its weight at the Fermi level can be too high."], "structure": {"cell": {"a": 4.241, "b": 5.472, "c": 8.637}, "sites": [["Ca", "4i", 0, 0, 0.3019], ["Ni", "2b", 0, 0.5, 0.5], ["Pd", "4g", 0, 0.2506, 0]], "relaxed_in": "r²SCAN", "starting_structure": "a calculated one from the Alexandria database"}, "values": {"filled_shells": {"Ni 3d": {"electrons_per_atom": 9.0, "centre_eV": -1.08, "lower_mark_eV": -2.9, "upper_mark_eV": -0.5}, "Pd 4d": {"electrons_per_atom": 9.6, "centre_eV": -3.08, "lower_mark_eV": -4.1, "upper_mark_eV": -1.6}}, "states_at_the_fermi_level_per_eV_per_atom": 0.37, "mean_states_per_eV_per_atom_in_ranges_from_the_fermi_level": {"−1.5 to 0 eV": 1.38, "−0.3 to 0 eV": 0.56, "0 to 0.3 eV": 0.41, "0 to 1.5 eV": 0.48}, "shares_at_the_fermi_level_percent": {"Ni 3d": 35, "Ca 3d": 17, "Pd 4d": 16, "the rest": 31}, "states_at_the_fermi_level_per_eV_per_atom_of_its_element": {"Ca 3d": 0.16, "Ni 3d": 0.66, "Pd 4d": 0.15}}, "ground_state": {"method": "r²SCAN", "program": "our DFT code", "energy_above_hull_meV_per_atom": 40, "magnetic_order": "none"}, "notes_on_the_results": {"notes": ["Within 1.5 eV of the Fermi level the density of states, per eV and atom and averaged over about 0.1 eV, is highest (2.77) at −1.00 eV. It stays above half of that from −1.23 to −0.53 eV. Within 1.5 eV of the Fermi level it is lowest (0.34) at +0.05 eV."]}, "run_times": {"this_property": ["Our DFT code, r²SCAN single point with density of states, 2 runs (5 atoms, 9×9×9 k-mesh, 17×17×17 k-mesh for the density of states): 13 to 16 s each on 16 vCPUs (AMD EPYC).", "Of these, the runs added for the analysis of the shells (methods run: r²SCAN) used 4.3 vCPU-minutes.", "Of these, the runs added for the analysis of the Fermi level (methods run: r²SCAN) used 3.5 vCPU-minutes.", "A calculation may also rest on runs that weren't added for it."]}}